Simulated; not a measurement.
{"material": "RhPb on AlN(000-1)", "family": "contacts to nitride semiconductors", "design": {"semiconductor": "AlN", "face": "(000-1)", "contact": "RhPb"}, "name": "RhPb on AlN(000-1)", "semiconductor": "AlN", "semiconductor_face": "(000-1)", "contact": "RhPb", "contact_structure": "relaxed from COD 1537877", "contact_space_group": "P6/mmm", "spin": "none, so any magnetic order is left out", "terminating_element": null, "segregated_element": null, "method": "Periodic cells of alternating semiconductor and contact, each with two interfaces and its own orientation of the contact, which takes the strain. The learned potential PET-MAD chose each cell's endings and arrangement. Our DFT code then relaxed all but the semiconductor's middle in r²SCAN (PAW, 480 eV). A barrier joins r²SCAN's Fermi level to the bulk's HSE06 band edges through the electrostatic potential in that middle, with spin–orbit coupling in the valence edge. It is the named face's, and the interface energy is the mean of that face's and the opposite one's. The interface energy is against the bulk semiconductor and the strained contact, whose strain energy is the learned potential's, at the chemical potentials given, which are in the middle of any range that is left free, and against the pure element for any added atoms. That with no reservoir has each cell at the potentials that favour it least, of those that the two crystals allow. A relaxation has settled once its forces are under 0.12 eV/Å and the next step promises under 0.03 eV, or once they are under 0.35 eV/Å and two steps have gained under 0.03 eV.", "check_against_measurements": {"summary": "This method failed its comparison with measurements on such contacts. Against published electron barriers of 13 contacts on GaN and AlN, it was 1.16 eV off (root mean square), though studies of n-type and p-type layers differ by more than that among themselves. Within one study, the difference between two contacts was 1.00 eV off, which is worse than the 0.42 eV of predicting none. AlGaN₂, BN, most compounds and interface energies are unchecked. That comparison came before the search was made to favour stoichiometric faces, and a rerun of most of its cases was still worse than predicting none. The calculated gaps of GaN and AlN are 3.15 and 5.61 eV, against a measured 3.43 (Liu et al., MRS Proceedings) and 6.02 (Physical Review B 82, 075208, 2010). So these values are this method's, and aren't known to be a real contact's.", "properties": {}}, "notes": ["on this polar face the barrier is rough, as the potential's slope in the semiconductor's middle is followed in a straight line to the face", "every interface is clean and at 0 K; the search lets the outer 3 to 4 Å of each crystal mix, which for a reactive metal can take up most or all of the contact, as that may be only 11 Å thick", "the search is short and can miss the lowest arrangement, and the barriers have no image lowering or band bending", "the k-mesh is shifted to leave out the zone's centre, so states at a band's very edge aren't sampled; a negative barrier means that the Fermi level lies in the band, and its size is rough", "VASP supplied the band edges' small steps from the k-mesh to the true extrema, and the spin–orbit shift", "in choosing the cells, any more or less N than a stoichiometric face has was priced at whichever end of the semiconductor's range of chemical potentials favours it least", "the search could add or remove outer atoms, so the element that meets the contact needn't be the one that usually ends this face"], "electron_barrier_eV": 3.68, "hole_barrier_eV": 1.93, "hse06_band_gap_eV": 5.61, "interface_energy_J_per_m2": 2.01, "interface_energy_with_no_reservoir_J_per_m2": 2.06, "values_are": "means over the cells", "cells_without_a_result": 0, "barrier_standard_error_eV": 0.19, "barrier_standard_error_is": "from the 0.27 eV by which such a contact's cells usually scatter", "chemical_potentials_against_the_elements_eV": {"Al": -1.63, "N": -1.63, "Rh": -0.15, "Pb": -0.15}, "cells": [{"contact_face": "(10-10)", "contact_strains_percent": [4.5, -5.7], "area_angstrom2": 50.1, "formula": "Al54N54Pb16Rh19", "electron_barrier_eV": 3.83, "hole_barrier_eV": 1.78, "interface_energy_J_per_m2": 2.16, "rough_electron_barrier_at_the_opposite_face_eV": 2.68, "k_mesh": [6, 4, 1], "largest_force_eV_per_angstrom": 0.085, "relaxation_settled": true, "thickest_mixed_layer_angstrom": 0.0, "contact_atoms": 35, "contact_atoms_over_3.6_angstrom_from_the_semiconductors": 22, "structure_from_the_learned_potential": {"lattice_angstrom": [[4.659, 2.69, 0.0], [-4.659, 8.069, 0.0], [3.312, -2.543, 36.988]], "species": ["Pb", "Pb", "Rh", "Rh", "Pb", "Pb", "Rh", "Rh", "Rh", "Rh", "Rh", "Rh", "Al", "Al", "Al", "Al", "Al", "Al", "N", "N", "N", "N", "N", "N", "Al", "Al", "Al", "Al", "Al", "Al", "N", "N", "N", "N", "N", "N", "Al", "Al", "Al", "Al", "Al", "Al", "N", "N", "N", "N", "N", "N", "Al", "Al", "Al", "Al", "Al", "Al", "N", "N", "N", "N", "N", "N", "Al", "Al", "Al", "Al", "Al", "Al", "N", "N", "N", "N", "N", "N", "Al", "Al", "Al", "Al", "Al", "Al", "N", "N", "N", "N", "N", "N", "Al", "Al", "Al", "Al", "Al", "Al", "N", "N", "N", "N", "N", "N", "Al", "Al", "Al", "Al", "Al", "Al", "N", "N", "N", "N", "N", "N", "Al", "Al", "Al", "Al", "Al", "Al", "N", "N", "N", "N", "N", "N", "Pb", "Pb", "Rh", "Pb", "Pb", "Rh", "Rh", "Rh", "Rh", "Pb", "Pb", "Pb", "Pb", "Rh", "Rh", "Pb", "Pb", "Rh", "Rh", "Rh", "Rh", "Pb", "Pb"], "cartesian_positions_angstrom": [[1.25, 3.429, -15.058], [-1.024, 7.366, -14.995], [-3.406, 6.159, -14.903], [-1.017, 2.013, -14.972], [-2.296, 4.034, -13.244], [0.082, 0.026, -13.194], [0.039, 5.38, -12.873], [2.321, 4.034, -12.579], [0.008, 8.033, -12.536], [0.042, 2.744, -12.518], [-2.244, 6.691, -12.462], [2.415, 1.378, -12.508], [0.016, 5.388, -10.364], [1.58, 2.657, -10.331], [-1.568, 8.113, -10.317], [3.129, 5.324, -10.326], [1.515, 8.108, -10.308], [4.657, 2.688, -9.997], [1.585, 6.288, -9.758], [0.007, 3.581, -9.719], [-1.553, 6.285, -9.72], [3.093, 3.576, -9.615], [-0.015, 8.96, -9.606], [1.55, 0.897, -9.597], [1.562, 6.279, -7.808], [-0.0, 3.589, -7.788], [-1.552, 6.276, -7.785], [1.566, 0.906, -7.694], [3.083, 3.597, -7.703], [-0.002, 8.942, -7.697], [0.009, 5.385, -7.216], [-1.553, 2.706, -7.187], [-3.092, 5.369, -7.188], [4.652, 2.687, -7.174], [1.537, 2.698, -7.154], [-1.555, 8.052, -7.153], [1.563, 8.062, -5.272], [-1.552, 8.059, -5.252], [3.105, 5.391, -5.272], [0.004, 5.381, -5.289], [-0.002, -0.001, -5.256], [1.545, 2.696, -5.253], [0.005, 8.962, -4.691], [1.552, 0.896, -4.685], [1.55, 6.274, -4.689], [-1.549, 6.268, -4.686], [3.105, 3.592, -4.69], [-0.005, 3.594, -4.686], [0.0, 8.966, -2.781], [1.553, 0.897, -2.781], [1.553, 6.276, -2.781], [-1.553, 6.276, -2.781], [3.106, 3.586, -2.781], [0.0, 3.586, -2.781], [1.553, 8.069, -2.193], [-1.553, 8.069, -2.193], [3.106, 5.38, -2.193], [0.0, 5.38, -2.193], [0.0, 0.0, -2.193], [1.553, 2.69, -2.193], [1.553, 8.069, -0.294], [-1.553, 8.069, -0.294], [3.106, 5.38, -0.294], [0.0, 5.38, -0.294], [0.0, 0.0, -0.294], [1.553, 2.69, -0.294], [0.0, 8.966, 0.294], [1.553, 0.897, 0.294], [1.553, 6.276, 0.294], [-1.553, 6.276, 0.294], [3.106, 3.586, 0.294], [0.0, 3.586, 0.294], [0.0, 8.966, 2.193], [1.553, 0.897, 2.193], [1.553, 6.276, 2.193], [-1.553, 6.276, 2.193], [3.106, 3.586, 2.193], [0.0, 3.586, 2.193], [1.553, 8.069, 2.781], [-1.553, 8.069, 2.781], [3.106, 5.38, 2.781], [0.0, 5.38, 2.781], [0.0, 0.0, 2.781], [1.553, 2.69, 2.781], [1.551, 8.072, 4.684], [-1.551, 8.07, 4.686], [3.108, 5.38, 4.687], [0.0, 5.382, 4.678], [0.002, -0.004, 4.684], [1.556, 2.688, 4.678], [-0.001, 8.965, 5.289], [1.553, 0.895, 5.272], [1.549, 6.279, 5.265], [-1.554, 6.276, 5.272], [3.107, 3.58, 5.266], [0.008, 3.59, 5.26], [0.018, 3.596, 7.159], [1.545, 6.278, 7.166], [3.104, 3.578, 7.167], [-1.552, 6.273, 7.173], [1.551, 0.898, 7.174], [-0.002, 8.965, 7.201], [-1.543, 2.695, 7.689], [-0.004, 5.384, 7.766], [1.556, 2.683, 7.766], [-3.099, 5.374, 7.772], [-1.565, 8.062, 7.774], [-0.0, 0.007, 7.774], [-1.52, 2.707, 9.555], [-3.05, 5.336, 9.677], [-1.607, 8.036, 9.678], [-0.007, 0.067, 9.681], [0.002, 5.386, 9.696], [1.562, 2.684, 9.696], [-0.001, 8.963, 10.126], [-0.001, 3.584, 10.2], [3.09, 3.632, 10.215], [1.586, 6.236, 10.215], [-1.554, 6.276, 10.308], [-3.104, 8.963, 10.31], [2.255, 4.885, 12.16], [-0.032, 8.93, 12.272], [-0.058, 3.548, 12.34], [-1.406, 5.842, 12.788], [1.307, 1.266, 12.808], [-1.174, 8.151, 14.454], [-3.572, 7.023, 14.471], [-1.227, 2.954, 14.642], [1.113, 4.114, 14.652], [1.106, 6.852, 15.281], [3.448, 2.92, 15.279], [-2.382, 7.574, 16.966], [-0.056, 3.532, 17.064], [-0.052, 8.921, 16.94], [2.27, 4.89, 17.095], [1.104, 6.907, 18.619], [3.438, 2.858, 18.611], [-3.549, 6.902, 19.479], [-1.216, 2.854, 19.581], [-1.237, 8.243, 19.46], [1.098, 4.202, 19.56], [-1.229, 5.559, 20.42], [1.105, 1.52, 20.436]]}, "structure_relaxed_in_r2scan": {"lattice_angstrom": [[4.659, 2.69, 0.0], [-4.659, 8.069, 0.0], [3.301, -2.497, 37.033]], "species": ["Pb", "Pb", "Rh", "Rh", "Pb", "Pb", "Rh", "Rh", "Rh", "Rh", "Rh", "Rh", "Al", "Al", "Al", "Al", "Al", "Al", "N", "N", "N", "N", "N", "N", "Al", "Al", "Al", "Al", "Al", "Al", "N", "N", "N", "N", "N", "N", "Al", "Al", "Al", "Al", "Al", "Al", "N", "N", "N", "N", "N", "N", "Al", "Al", "Al", "Al", "Al", "Al", "N", "N", "N", "N", "N", "N", "Al", "Al", "Al", "Al", "Al", "Al", "N", "N", "N", "N", "N", "N", "Al", "Al", "Al", "Al", "Al", "Al", "N", "N", "N", "N", "N", "N", "Al", "Al", "Al", "Al", "Al", "Al", "N", "N", "N", "N", "N", "N", "Al", "Al", "Al", "Al", "Al", "Al", "N", "N", "N", "N", "N", "N", "Al", "Al", "Al", "Al", "Al", "Al", "N", "N", "N", "N", "N", "N", "Pb", "Pb", "Rh", "Pb", "Pb", "Rh", "Rh", "Rh", "Rh", "Pb", "Pb", "Pb", "Pb", "Rh", "Rh", "Pb", "Pb", "Rh", "Rh", "Rh", "Rh", "Pb", "Pb"], "cartesian_positions_angstrom": [[1.311, 3.246, -15.119], [-1.101, 7.402, -14.968], [-3.421, 6.167, -14.851], [-1.005, 1.967, -14.986], [-2.371, 3.945, -13.355], [-0.02, -0.049, -13.2], [-0.035, 5.294, -12.835], [2.207, 3.954, -12.62], [-0.035, 7.949, -12.529], [-0.069, 2.676, -12.5], [-2.309, 6.581, -12.426], [2.322, 1.283, -12.561], [0.022, 5.389, -10.361], [1.569, 2.688, -10.337], [-1.57, 8.122, -10.327], [3.147, 5.334, -10.326], [1.525, 8.101, -10.286], [4.67, 2.708, -10.022], [1.591, 6.286, -9.74], [0.012, 3.602, -9.682], [-1.542, 6.298, -9.713], [3.103, 3.579, -9.618], [-0.013, 8.977, -9.622], [1.558, 0.917, -9.604], [1.567, 6.28, -7.809], [0.003, 3.595, -7.778], [-1.547, 6.284, -7.786], [1.57, 0.916, -7.71], [3.09, 3.601, -7.718], [0.0, 8.953, -7.717], [0.01, 5.394, -7.201], [-1.551, 2.706, -7.176], [-3.092, 5.377, -7.189], [4.659, 2.693, -7.171], [1.546, 2.704, -7.148], [-1.55, 8.063, -7.155], [1.562, 8.066, -5.276], [-1.55, 8.064, -5.256], [3.106, 5.391, -5.27], [0.005, 5.386, -5.284], [0.001, 0.003, -5.259], [1.548, 2.699, -5.253], [0.006, 8.966, -4.69], [1.555, 0.899, -4.684], [1.552, 6.278, -4.686], [-1.549, 6.273, -4.686], [3.108, 3.594, -4.686], [-0.002, 3.596, -4.685], [0.0, 8.966, -2.781], [1.553, 0.897, -2.781], [1.553, 6.276, -2.781], [-1.553, 6.276, -2.781], [3.106, 3.586, -2.781], [0.0, 3.586, -2.781], [1.553, 8.069, -2.193], [-1.553, 8.069, -2.193], [3.106, 5.38, -2.193], [0.0, 5.38, -2.193], [0.0, 0.0, -2.193], [1.553, 2.69, -2.193], [1.553, 8.069, -0.294], [-1.553, 8.069, -0.294], [3.106, 5.38, -0.294], [0.0, 5.38, -0.294], [0.0, 0.0, -0.294], [1.553, 2.69, -0.294], [0.0, 8.966, 0.294], [1.553, 0.897, 0.294], [1.553, 6.276, 0.294], [-1.553, 6.276, 0.294], [3.106, 3.586, 0.294], [0.0, 3.586, 0.294], [0.0, 8.966, 2.193], [1.553, 0.897, 2.193], [1.553, 6.276, 2.193], [-1.553, 6.276, 2.193], [3.106, 3.586, 2.193], [0.0, 3.586, 2.193], [1.553, 8.069, 2.781], [-1.553, 8.069, 2.781], [3.106, 5.38, 2.781], [0.0, 5.38, 2.781], [0.0, 0.0, 2.781], [1.553, 2.69, 2.781], [1.551, 8.073, 4.685], [-1.551, 8.072, 4.686], [3.109, 5.382, 4.689], [0.001, 5.384, 4.679], [0.001, -0.002, 4.685], [1.556, 2.689, 4.68], [-0.0, 8.967, 5.284], [1.554, 0.896, 5.267], [1.55, 6.281, 5.261], [-1.554, 6.279, 5.266], [3.108, 3.582, 5.262], [0.009, 3.592, 5.256], [0.018, 3.598, 7.157], [1.548, 6.281, 7.164], [3.106, 3.581, 7.166], [-1.549, 6.277, 7.167], [1.552, 0.902, 7.17], [0.0, 8.969, 7.197], [-1.541, 2.698, 7.683], [-0.003, 5.387, 7.755], [1.557, 2.685, 7.758], [-3.096, 5.381, 7.761], [-1.563, 8.066, 7.768], [0.004, 0.01, 7.767], [-1.512, 2.716, 9.553], [-3.049, 5.338, 9.665], [-1.604, 8.044, 9.674], [-0.009, 0.074, 9.676], [0.01, 5.384, 9.686], [1.559, 2.697, 9.69], [0.002, 8.969, 10.111], [0.004, 3.592, 10.191], [3.09, 3.638, 10.202], [1.587, 6.243, 10.197], [-1.548, 6.279, 10.295], [-3.103, 8.972, 10.302], [2.255, 4.887, 12.152], [0.003, 8.928, 12.257], [-0.05, 3.558, 12.415], [-1.405, 5.878, 12.758], [1.325, 1.24, 12.79], [-1.158, 8.181, 14.426], [-3.586, 7.013, 14.474], [-1.219, 2.898, 14.688], [1.077, 4.109, 14.742], [1.112, 6.831, 15.345], [3.423, 2.895, 15.366], [-2.383, 7.576, 16.931], [-0.038, 3.528, 17.138], [-0.023, 8.904, 16.963], [2.33, 4.894, 17.169], [1.085, 6.867, 18.691], [3.415, 2.846, 18.72], [-3.601, 6.847, 19.52], [-1.292, 2.817, 19.754], [-1.315, 8.199, 19.376], [1.023, 4.142, 19.579], [-1.262, 5.547, 20.449], [1.079, 1.488, 20.466]]}}, {"contact_face": "(0001)", "contact_strains_percent": [-5.7, -5.7], "area_angstrom2": 25.1, "formula": "Al27N27Pb11Rh10", "electron_barrier_eV": 3.54, "hole_barrier_eV": 2.07, "interface_energy_J_per_m2": 1.85, "rough_electron_barrier_at_the_opposite_face_eV": 2.84, "k_mesh": [6, 6, 1], "largest_force_eV_per_angstrom": 0.091, "relaxation_settled": true, "thickest_mixed_layer_angstrom": 0.0, "contact_atoms": 21, "contact_atoms_over_3.6_angstrom_from_the_semiconductors": 14, "structure_from_the_learned_potential": {"lattice_angstrom": [[4.659, 2.69, 0.0], [-4.659, 2.69, 0.0], [-1.364, -1.175, 39.697]], "species": ["Pb", "Pb", "Pb", "Rh", "Rh", "Rh", "Al", "Al", "Al", "N", "N", "N", "Al", "Al", "Al", "N", "N", "N", "Al", "Al", "Al", "N", "N", "N", "Al", "Al", "Al", "N", "N", "N", "Al", "Al", "Al", "N", "N", "N", "Al", "Al", "Al", "N", "N", "N", "Al", "Al", "Al", "N", "N", "N", "Al", "Al", "Al", "N", "N", "N", "Al", "Al", "Al", "N", "N", "N", "Pb", "Pb", "Rh", "Pb", "Pb", "Rh", "Rh", "Rh", "Pb", "Pb", "Pb", "Rh", "Rh", "Rh", "Pb"], "cartesian_positions_angstrom": [[-1.049, 0.611, -15.104], [0.485, 3.271, -15.103], [-2.675, 3.327, -12.91], [2.024, 3.315, -12.796], [-0.314, 4.646, -12.792], [-0.347, 1.984, -12.487], [1.511, 2.711, -10.325], [-0.041, 0.023, -10.325], [-1.482, 2.648, -10.214], [-3.085, 3.573, -9.745], [3.079, 3.562, -9.638], [0.007, 3.619, -9.638], [-3.106, 3.586, -7.784], [3.099, 3.576, -7.735], [0.006, 3.597, -7.735], [-1.558, 2.692, -7.187], [1.549, 2.676, -7.174], [0.009, 0.009, -7.174], [-1.556, 2.691, -5.271], [0.005, 0.004, -5.265], [1.552, 2.684, -5.265], [1.554, 0.895, -4.679], [-1.554, 0.896, -4.689], [-0.001, 3.586, -4.689], [1.553, 0.897, -2.781], [-1.553, 0.897, -2.781], [0.0, 3.586, -2.781], [-1.553, 2.69, -2.193], [0.0, 0.0, -2.193], [1.553, 2.69, -2.193], [-1.553, 2.69, -0.294], [0.0, 0.0, -0.294], [1.553, 2.69, -0.294], [1.553, 0.897, 0.294], [-1.553, 0.897, 0.294], [0.0, 3.586, 0.294], [1.553, 0.897, 2.193], [-1.553, 0.897, 2.193], [0.0, 3.586, 2.193], [-1.553, 2.69, 2.781], [0.0, 0.0, 2.781], [1.553, 2.69, 2.781], [-1.552, 2.693, 4.682], [0.003, -0.0, 4.683], [1.553, 2.689, 4.682], [1.554, 0.897, 5.279], [-1.552, 0.897, 5.26], [0.001, 3.586, 5.277], [3.107, 3.588, 7.151], [0.002, 3.587, 7.184], [1.555, 0.898, 7.188], [4.646, 2.697, 7.759], [-1.55, 2.676, 7.762], [1.567, 2.7, 7.763], [4.631, 2.705, 9.661], [-1.546, 2.659, 9.666], [1.583, 2.708, 9.668], [-3.104, 3.586, 10.161], [0.002, 3.588, 10.18], [-1.55, 0.898, 10.346], [-3.128, 3.541, 12.422], [0.017, 3.606, 12.452], [-1.532, 0.926, 12.586], [-0.867, 2.089, 15.253], [2.279, 2.159, 15.264], [-1.631, 3.462, 17.614], [0.696, 2.122, 17.622], [3.028, 3.464, 17.674], [0.698, 4.81, 17.532], [-0.856, 2.116, 19.946], [2.246, 2.107, 19.941], [-1.638, 3.459, 22.249], [0.692, 2.112, 22.252], [3.023, 3.456, 22.273], [0.693, 4.801, 22.273]]}, "structure_relaxed_in_r2scan": {"lattice_angstrom": [[4.659, 2.69, 0.0], [-4.659, 2.69, 0.0], [-1.345, -1.185, 39.684]], "species": ["Pb", "Pb", "Pb", "Rh", "Rh", "Rh", "Al", "Al", "Al", "N", "N", "N", "Al", "Al", "Al", "N", "N", "N", "Al", "Al", "Al", "N", "N", "N", "Al", "Al", "Al", "N", "N", "N", "Al", "Al", "Al", "N", "N", "N", "Al", "Al", "Al", "N", "N", "N", "Al", "Al", "Al", "N", "N", "N", "Al", "Al", "Al", "N", "N", "N", "Al", "Al", "Al", "N", "N", "N", "Pb", "Pb", "Rh", "Pb", "Pb", "Rh", "Rh", "Rh", "Pb", "Pb", "Pb", "Rh", "Rh", "Rh", "Pb"], "cartesian_positions_angstrom": [[-1.063, 0.629, -15.128], [0.496, 3.332, -15.138], [-2.658, 3.336, -12.922], [2.011, 3.293, -12.83], [-0.285, 4.694, -12.835], [-0.363, 2.016, -12.426], [1.513, 2.704, -10.325], [-0.039, 0.016, -10.323], [-1.483, 2.639, -10.195], [-3.087, 3.568, -9.738], [3.08, 3.549, -9.629], [0.011, 3.616, -9.631], [-3.105, 3.581, -7.79], [3.1, 3.568, -7.737], [0.009, 3.593, -7.738], [-1.556, 2.687, -7.185], [1.549, 2.672, -7.168], [0.01, 0.005, -7.168], [-1.556, 2.689, -5.273], [0.005, 0.001, -5.265], [1.552, 2.681, -5.265], [1.555, 0.893, -4.679], [-1.554, 0.895, -4.689], [-0.001, 3.584, -4.689], [1.553, 0.897, -2.781], [-1.553, 0.897, -2.781], [0.0, 3.586, -2.781], [-1.553, 2.69, -2.193], [0.0, 0.0, -2.193], [1.553, 2.69, -2.193], [-1.553, 2.69, -0.294], [0.0, 0.0, -0.294], [1.553, 2.69, -0.294], [1.553, 0.897, 0.294], [-1.553, 0.897, 0.294], [0.0, 3.586, 0.294], [1.553, 0.897, 2.193], [-1.553, 0.897, 2.193], [0.0, 3.586, 2.193], [-1.553, 2.69, 2.781], [0.0, 0.0, 2.781], [1.553, 2.69, 2.781], [-1.555, 2.691, 4.684], [0.0, -0.003, 4.685], [1.549, 2.687, 4.684], [1.551, 0.895, 5.28], [-1.555, 0.895, 5.261], [-0.002, 3.584, 5.279], [3.101, 3.583, 7.154], [-0.004, 3.582, 7.187], [1.549, 0.893, 7.19], [4.641, 2.692, 7.761], [-1.556, 2.672, 7.764], [1.56, 2.694, 7.764], [4.622, 2.698, 9.666], [-1.558, 2.653, 9.673], [1.571, 2.7, 9.674], [-3.115, 3.579, 10.162], [-0.009, 3.581, 10.176], [-1.561, 0.889, 10.341], [-3.141, 3.54, 12.43], [0.017, 3.615, 12.452], [-1.576, 0.881, 12.585], [-0.85, 2.095, 15.167], [2.282, 2.224, 15.203], [-1.634, 3.486, 17.444], [0.695, 2.154, 17.542], [3.031, 3.492, 17.654], [0.698, 4.838, 17.477], [-0.844, 2.145, 19.872], [2.259, 2.123, 19.862], [-1.603, 3.471, 22.152], [0.728, 2.125, 22.18], [3.063, 3.465, 22.337], [0.73, 4.813, 22.237]]}}], "notes_on_the_results": {"notes": ["the search could add or remove atoms at the chemical potentials given, as if from a reservoir, and the interface energy includes what that gained; had the two crystals been their only source, with pure elements left over, the same cells would give 2.06 J/m², or less if those elements reacted in turn"]}, "run_times": ["structure search with the learned potential PET-MAD, 2 runs (75 to 143 atoms): 315 to 613 s each on 16 vCPUs (AMD EPYC).", "r²SCAN relaxation in our DFT code, 2 runs (75 to 143 atoms): 129 to 585 s each on 16 vCPUs (Intel Xeon).", "r²SCAN single point in our DFT code (143 atoms): 932 s on 16 vCPUs (Intel Xeon).", "r²SCAN single point in our DFT code (75 atoms): 90 s on 16 vCPUs (Intel Xeon)."]}